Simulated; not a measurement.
{"formula": "MoCr5Ir6", "space_group": "Immm", "property": "magnetic ground state among collinear orders", "method": {"name": "r²SCAN", "program": "dft", "known_error": "On metals of V to Ni other than oxides and halides in our tests, it told rightly whether a magnet has a net moment or is an antiferromagnet in 82 of 96, made strong magnets' net moments 14% too large on average, and gave moments to 13 of 22 that have no magnetic order. Its competing phases and elements may have used any of our builds. Put on one zero, their energies agreed within 0.13 meV per atom in nine of ten, but about one magnetic run in fifty ended in another state."}, "notes": ["The moments are spins alone, and a site's is that within a sphere whose radius is about 0.4 of its atom's shortest bond.", "A label such as Cr1 counts that element's sites, in the structure's order.", "The values with spin–orbit coupling rest on a further run, with no atom moved and the spins started along c. All the others leave it out.", "r²SCAN puts the magnetic metals Cr, Fe and Co too low in energy beside many of their compounds, so one that has been made can seem unstable, most of all where that element is among its competing phases.", "Plain r²SCAN's moments in the antiferromagnetic metals that we tested were about right where the measured ones are large, but 1 to 2 μB too high where those are about 2 μB or less. Plain r²SCAN also gives moments, small or large, to many metals that have no magnetic order.", "r²SCAN's large moments on Cr made several metals' volumes over 5% too large in our tests."], "caution": "Some of these results are doubtful; see the notes after them.", "values": {"magnetic_order": "antiferromagnetic", "kind_of_order_is_decided_in_this_method": true, "net_moment_μB_per_formula_unit": 0.0, "site_moments_μB": {"Mo": [0.23, -0.23], "Cr1": [2.74, -2.74], "Cr2": [2.65, -2.65], "Cr3": [2.58, -2.58], "Ir1": [0.05, -0.05]}, "with_spin_orbit": {"sizes_of_spin_moments_μB": {"Mo": 0.23, "Cr": {"from": 2.57, "to": 2.74}}}, "without_it_on_the_same_k_points": {"sizes_of_spin_moments_μB": {"Mo": 0.26, "Cr": {"from": 2.58, "to": 2.74}}}, "list_of_orders": [{"order": "the ground state's order (spins opposed in all of the Cr2–Cr3 pairs at 2.70 Å, all of the Cr1–Cr2 pairs at 2.73 Å and none of the Cr2–Cr3 pairs at 3.71 Å)", "energy_meV_per_magnetic_atom": -271}, {"order": "spins opposed in all of the Cr2–Cr3 pairs at 2.70 Å, all of the Cr1–Cr2 pairs at 2.73 Å and all of the Cr2–Cr3 pairs at 3.71 Å", "energy_meV_per_magnetic_atom": -168}, {"order": "spins opposed in all of the Cr2–Cr3 pairs at 2.70 Å, none of the Cr1–Cr2 pairs at 2.73 Å and none of the Cr2–Cr3 pairs at 3.71 Å", "energy_meV_per_magnetic_atom": -145}, {"order": "parallel spins", "energy_meV_per_magnetic_atom": 0}]}, "structure": {"cell": {"a": 3.867, "b": 7.419, "c": 11.589}, "sites": [["Mo", "2a", 0, 0, 0], ["Cr", "2d", 0.5, 0, 0.5], ["Cr", "4i", 0, 0, 0.3343], ["Cr", "4j", 0.5, 0, 0.172], ["Ir", "4h", 0, 0.2525, 0.5], ["Ir", "8l", 0, 0.248, 0.167]], "relaxed_in": "r²SCAN", "starting_structure": "a calculated one from the Alexandria database"}, "ground_state": {"method": "r²SCAN", "program": "dft", "energy_above_hull_meV_per_atom": 24}, "notes_on_the_results": {"notes": ["By their coarse meshes of k-points, the list's energies can be several meV off.", "Spins are opposed in all of the Cr2–Cr3 pairs at 2.70 Å and in all of the Cr1–Cr2 pairs at 2.73 Å. The spins form alternating (100) layers, 1.9 Å apart.", "This is the lowest state found from 35 collinear starts. The list's distances and energies, per Cr, are from rougher runs with fewer k-points, on one structure close to the final one. With the two compared states relaxed and with the full k-points, this state lies 209 meV per Cr below the state whose large Cr spins are parallel. The list leaves out further states, from −124 up."]}}